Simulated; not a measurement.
{"film": "amorphous In–Ga–Zn oxide (In:Ga:Zn = 5:1:6)", "defect": "an added water molecule", "series": "Water molecules in amorphous In–Ga–Zn oxide (In:Ga:Zn = 5:1:6), from site to site", "method": "Plane-wave PAW DFT in our DFT code, at the one k-point (¼, ¼, ¼) and at the film's own fixed lattice. r²SCAN found the structures, with the middle of a smooth cutoff at 330 eV in the searches and then at 540 eV. HSE06, DD-PBE0 and HISS are single points at those structures, at 510 eV. DD-PBE0 has 1/ε∞ = 0.256 of exact exchange, by the film's calculated ε∞, and HISS is a double range-separated hybrid. An even number of electrons was relaxed without spin, and then tested for a lower magnetic state in r²SCAN, but not in the hybrids. \"HSE06, relaxed\" is no single point, but has each structure converged again in HSE06. At each charge DFT relaxed starting structures about the site. Where a first round of those gave a form of the wanted sort, with an even number of electrons, a learned potential proposed more. The lowest form of that sort was taken, which needn't be the lowest in the cell. Where hops were searched, it then settled, step by step, into any lower minimum that it reaches with its charge kept, either over less than 0.2 eV or, if that minimum is no hop away, by a way no higher than its lowest hop. The film wasn't annealed about it. Only the neutral molecule was searched, whole or split into two hydroxyls. For those, each H in turn was also tried on every O within 6 Å of the chosen one, so they needn't be neighbours. The first starts lay within about 3.5 Å of the chosen O, and were followed wherever they relaxed to. No dispersion correction was added, which would lower a molecule's energy in the film. Its turning and rattling are treated as harmonic vibrations, which is crude in a wide void. A formation energy counts from the free molecule at rest. The edges are from a 2×2×2 mesh through Γ. Electrons that spread over more than a quarter of the atoms are the band's, and give no value. Atoms' charges and spins, lengths and harmonic wavenumbers are r²SCAN's, the last with all but the defect's own atoms held. A free energy adds the ideal gases, those atoms' modes and an O₂'s spin states, less the chosen O's three modes for each O of the film that those atoms include or replace, and no other change in the film's vibrations or edges. To see whether the glass itself had relaxed, each of r²SCAN's forms was undone and relaxed, which can miss a gain. A form one hop away wasn't, and may include one. It's the end of a hop that was recorded, and others may end lower. In, Ga and Zn count as bonded to O, F or N within 2.65, 2.35 and 2.5 Å, and to Cl within 0.35 more. Two anions are bonded within 2.1 Å, or 2.3 with Cl. A metal's count of O leaves out an added O₂. Its bond to O is broken or made if it passes that length by 0.15 Å on both sides. Coordinates are in Å from the middle of the defect's anions, or from the O that has most of a lone hole, as are a form's distances to the chosen site and to other forms. The film's change leaves out any atom that is added or taken out, with its bonds.", "film's_making": "The film is modelled by 7 cubic, periodic and stoichiometric cells of 162 atoms, with no surface and no hydrogen of their own. A learned potential cooled each from a melt, at 10 K/ps from 1,900 to 700 K, at no pressure. 1 more of this film's cells was dropped for beginning to crystallise. r²SCAN relaxed the cells to zero pressure, though a cube keeps a shear stress of about 1 GPa, and aged them: it put a vacancy (neutral, and +2) or a proton at each O, or a hydride beside each metal atom, relaxed, undid that and relaxed again, and kept any form that was over 0.04 eV lower with no O–O or metal–metal bond. A wider search can still find lower ones. A sputtered or ALD film isn't made so, and its structure may differ.", "known_errors": "At 30 sites of ten such defects in three compositions, r²SCAN's search was repeated with up to twice the starts and other random shakes. Of their 55 forms, 51 kept their energy within 0.05 eV. The other four differed by 0.3 to 0.5 eV (20 to 35% of r²SCAN's mean gap), two each way, so a search can miss a lower form. In cells four times as large, relaxed again in r²SCAN at the lower cutoff and with no new search, 55 formation energies moved by 0.13 eV, and 39 levels by 0.12 (root mean squares; both about 9% of that gap). Those of charged added O, of two holes and of two trapped electrons moved by up to 0.5. At the same structures, 16 r²SCAN levels differed in VASP by 0.04 eV, and 47 formation energies by 0.08 (root mean squares; 3 and 6% of that gap).", "lab_check": "No energy or level of this defect in an amorphous film was compared with a measurement, so those and their trends with composition are unchecked. In crystals, the enthalpies of making Zn(OH)₂, GaOOH and In(OH)₃ from their metals' oxides and water vapour were compared with measured ones, at 298 K and with r²SCAN's harmonic modes. HSE06's were 20% off (0.14 eV for each H₂O; a root mean square), within our bar of 0.2 eV, DD-PBE0's 19%, HISS's 18% and r²SCAN's 6%. HSE06's changes between metals were off by 97% of the measured changes (0.2 eV), which misses our bar of 50%, mostly as it binds GaOOH's water too weakly. The other hybrids' were about as far off, and r²SCAN's by 25%.", "cell": {"atoms": "In30 Ga6 Zn36 O90", "side_Å": 12.73, "film's_density_g/cm³": 6.14}, "site": "cell 7, site 109, an O that was chosen beside its cell's widest void", "cell's_gap_eV": {"r²SCAN": 1.12, "HSE06": 2.21, "DD-PBE0": 2.95, "HISS": 3.11, "HSE06, relaxed": 2.25}, "charges": [{"charge": "0", "starting_structures": "171", "it_is": "two hydroxyls", "its_anions": [{"atom": "O", "its_metals_(and_how_many_O_each_has)": "Zn at 2.06 Å (4 O), In at 2.23 Å (6 O), In at 2.42 Å (6 O)", "Bader_charge_e": -1.3}, {"atom": "O", "its_metals_(and_how_many_O_each_has)": "Zn at 1.93 Å (4 O), Zn at 1.98 Å (5 O), Zn at 2.13 Å (5 O)", "Bader_charge_e": -1.32}], "hydrogen": [{"nearest_O_Å": 1.009, "next_O_Å": 1.51, "between_those_O_Å": 2.5, "nearest_O's_metals": "Zn at 1.93 Å (4 O), Zn at 1.98 Å (5 O), Zn at 2.13 Å (5 O)", "other_H_Å": 4.948, "Bader_charge_e": 0.64}, {"nearest_O_Å": 0.989, "next_O_Å": 1.79, "between_those_O_Å": 2.77, "nearest_O's_metals": "Zn at 2.06 Å (4 O), In at 2.23 Å (6 O), In at 2.42 Å (6 O)", "other_H_Å": 4.948, "Bader_charge_e": 0.61}], "from_the_chosen_site_Å": 3.8, "film's_change": {"furthest_move": "O by 0.81 Å", "move_over_0.5_Å": "1 O and 1 Zn", "bonds_broken": "1 In–O and 1 Zn–O", "bonds_made": "1 Zn–O"}, "atoms_within_3.5_Å_xyz": "Zn 0.73 -0.92 -0.64; O -1.23 -0.69 -0.31; H -0.15 2.04 0.51; O 0.37 0.97 1.85; In -1.44 -0.08 1.69; O 1.32 0.88 -1.63; O 2.60 -0.65 0.17; O -0.47 2.74 -0.11; O 0.47 -2.74 0.11; Zn -2.55 -0.29 -1.70; H 0.96 -2.76 0.99; In 2.49 0.70 1.82; Zn -1.66 -2.69 0.02; O 0.90 -1.64 -2.57; Zn 0.29 0.13 -3.21; Zn -1.41 2.45 -1.92; O -1.55 0.88 -2.96", "its_own_atoms'_wavenumbers_cm⁻¹": [3242, 2790, 1143, 1114, 1037, 863, 483, 446, 392, 348, 315, 228], "formation_energy_eV": {"r²SCAN": -1.73, "HSE06": -1.49, "DD-PBE0": -1.51, "HISS": -1.7, "HSE06, relaxed": -1.49}, "to_add_for_a_free_energy_eV": {"against": "0.01 bar of H₂O", "100 °C": 0.84}, "lowest_form_of_the_other_sort": {"it_is": "a whole molecule", "its_anions": [{"atom": "O", "its_metals_(and_how_many_O_each_has)": "Zn at 2.03 Å (5 O)", "Bader_charge_e": -1.26}], "hydrogen": [{"nearest_O_Å": 1.094, "next_O_Å": 1.31, "between_those_O_Å": 2.4, "nearest_O's_metals": "Zn at 2.03 Å (5 O)", "other_H_Å": 1.61, "Bader_charge_e": 0.64}, {"nearest_O_Å": 0.97, "next_O_Å": 2.04, "between_those_O_Å": 2.94, "nearest_O's_metals": "Zn at 2.03 Å (5 O)", "other_H_Å": 1.61, "Bader_charge_e": 0.57}], "from_the_chosen_site_Å": 2.29, "film's_change": {"furthest_move": "In by 0.33 Å", "bonds_broken": "2 In–O"}, "its_own_atoms'_wavenumbers_cm⁻¹": [3614, 1716, 1519, 1169, 868, 484, 429, 276, 157], "formation_energy_eV": {"r²SCAN": -0.69, "HSE06": -0.38, "DD-PBE0": -0.4, "HISS": -0.51, "HSE06, relaxed": -0.39}, "to_add_for_a_free_energy_eV": {"against": "0.01 bar of H₂O", "100 °C": 0.78}}}], "two_hydroxyls_over_the_whole_molecule_eV": {"r²SCAN": -1.04, "HSE06": -1.1, "DD-PBE0": -1.11, "HISS": -1.19, "HSE06, relaxed": -1.1}, "note_on_the_runs": "A run of rough relaxations has up to four, with the time of all and the steps of the longest.", "run_times": ["rough r²SCAN relaxations of a search, in our DFT code, 46 runs (162 to 165 atoms): 90 to 1,866 s each on 4 vCPUs (AMD EPYC, Intel Xeon).", "relaxations with a learned potential, and not DFT (165 atoms): 7 s on one shared H100.", "r²SCAN relaxation and single point, in our DFT code, 2 runs (165 atoms): 221 to 275 s each on 8 vCPUs (AMD EPYC).", "single points in HSE06, DD-PBE0, HISS, with the search for lower states, in our DFT code, 2 runs (165 atoms): 57 to 71 s each on one H100.", "HSE06 relaxation and single point, in our DFT code, 2 runs (165 atoms): 23 s each on one H100.", "r²SCAN force constants by finite differences, in our DFT code, 3 runs (162 to 165 atoms): 409 to 1,042 s each on 8 vCPUs (AMD EPYC, Intel Xeon).", "the molecule H₂O in each method, with its modes, in our DFT code (3 atoms): 229 s on 8 vCPUs (AMD EPYC 9755).", "rough r²SCAN relaxations of a search, in our DFT code (162 atoms): 50 s on 8 vCPUs (AMD EPYC).", "r²SCAN relaxation and single point, in our DFT code (162 atoms): 15 s on one H200.", "single points in HSE06, DD-PBE0, HISS, with the search for lower states, in our DFT code (162 atoms): 44 s on one H200.", "HSE06 relaxation and single point, in our DFT code (162 atoms): 24 s on one H200.", "single points in r²SCAN, HSE06, DD-PBE0, HISS, with the search for lower states, in our DFT code (162 atoms): 116 s on one H200.", "single points in HSE06, with the search for lower states, in our DFT code (162 atoms): 35 s on one H200."]}